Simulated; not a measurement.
{"formula": "C2H3CdCl2N3S", "space_group": "P2_1/c", "property": "orbital make-up of the electronic states", "method": {"name": "r²SCAN+rVV10, with Löwdin's projections of the states", "program": "our DFT code", "known_error": "In our tests on 61 crystals, our DFT code and VASP agreed within 0.05 eV on a centre and 1 point on a share nine times in ten, but another choice of orbitals often changes a share by 10 to 60% of itself, and typically moves a centre by 0.1 eV, or by 0.3 for an early metal's d and 0.7 for a metal's p."}, "notes": ["Our DFT code projects the states on free atoms' orbitals, made orthogonal by Löwdin's method, and our own script averages over energy, so counts and shares are approximate.", "A shell's centre is the mean energy of the middle 80% of its filled states, over all its element's atoms, and its marks are the means around their 10% and 90% points. Its count includes its share of the bonds, so a formally empty shell has one too.", "In our tests against measurement (in arXiv:1505.05245 and arXiv:2007.11150), r²SCAN put the d states of Zn and Cd 1.6 to 3.2 eV too high.", "Energies are from the valence-band top, and states are counted down to −12 eV, or −17 for Cd 4d. A shell may have gaps between its marks, so its centre is a mean and needn't be a level. Weight in a distant band can pull a mark far out, and the centre too.", "The shares of the highest filled and the lowest empty state are means over any states that are degenerate with them. Those within 0.3 eV can differ, since a flatter band nearby can outweigh that state.", "The rest of the states lies in shells that aren't named, such as most elements' outer s, or in no orbital, as between the atoms. Most metals' empty p shells aren't projected on, so their neighbours' counts and shares take in part of that weight.", "The remaining notes are on the crystal's structure and ground state.", "The gap in r²SCAN+rVV10 is typically 20 to 30% too narrow, by our tests."], "caution": "Some of these results are doubtful; see the notes after them.", "structure": {"cell": {"a": 7.577, "b": 7.208, "c": 13.943, "beta": 116.01}, "sites": [["Cd", "4e", 0.0088, 0.1692, 0.2462], ["C", "4e", 0.253, 0.5747, 0.5129], ["C", "4e", 0.3176, 0.2435, 0.9953], ["N", "4e", 0.1506, 0.5101, 0.4149], ["N", "4e", 0.1885, 0.1729, 0.907], ["N", "4e", 0.2464, 0.7491, 0.0412], ["H", "4e", 0.1328, 0.6701, 0.9901], ["H", "4e", 0.295, 0.7192, 0.1195], ["H", "4e", 0.3637, 0.1132, 0.5032], ["S", "4e", 0.4063, 0.0906, 0.1003], ["Cl", "4e", 0.1419, 0.0675, 0.6644], ["Cl", "4e", 0.2811, 0.5887, 0.7919]], "relaxed_in": "r²SCAN+rVV10", "starting_structure": "a measured one from the Crystallography Open Database"}, "values": {"filled_shells": {"Cd 4d": {"electrons_per_atom": 10.0, "centre_eV": -6.84, "lower_mark_eV": -7.2, "upper_mark_eV": -5.9}, "C 2p": {"electrons_per_atom": 2.4, "centre_eV": -5.72, "lower_mark_eV": -10.0, "upper_mark_eV": -1.6}, "N 2p": {"electrons_per_atom": 3.7, "centre_eV": -4.97, "lower_mark_eV": -10.0, "upper_mark_eV": -0.5}, "H 1s": {"electrons_per_atom": 0.5, "centre_eV": -7.44, "lower_mark_eV": -10.3, "upper_mark_eV": -4.6}, "S 3p": {"electrons_per_atom": 3.7, "centre_eV": -3.6, "lower_mark_eV": -7.9, "upper_mark_eV": -1.1}, "Cl 3p": {"electrons_per_atom": 5.7, "centre_eV": -1.64, "lower_mark_eV": -3.4, "upper_mark_eV": -0.8}}, "shares_within_0.3_eV_of_the_valence_band_top_percent": {"N 2p": 69, "C 2p": 15, "S 3p": 10, "Cl 3p": 4, "the rest": 2}, "shares_within_0.3_eV_of_the_conduction_band_bottom_percent": {"C 2p": 48, "N 2p": 24, "S 3p": 17, "Cl 3p": 1, "the rest": 9}, "shares_of_the_highest_filled_state_percent": {"N 2p": 70, "C 2p": 15, "S 3p": 11, "Cl 3p": 2, "the rest": 2}, "shares_of_the_lowest_empty_state_percent": {"C 2p": 46, "S 3p": 20, "N 2p": 20, "Cl 3p": 1, "the rest": 13}}, "ground_state": {"method": "r²SCAN+rVV10", "program": "our DFT code", "energy_above_hull_meV_per_atom": 185, "magnetic_order": "none"}, "notes_on_the_results": {"notes": ["What a shell has below the lowest energy that is counted, as in the 2s bands of N, O and F, is left out, so its count can be short. That limit may run through a band here, so the marks and centres of H 1s may depend on it."]}, "run_times": {"this_property": ["Our DFT code, r²SCAN+rVV10 single point with density of states (48 atoms, 48 k-points, 320-point k-mesh for the density of states): 1.9 min on 16 vCPUs (AMD EPYC)."]}}